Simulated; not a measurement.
{"formula": "Na2AlF5", "space_group": "Cmcm", "property": "effective masses", "method": {"name": "r²SCAN without spin–orbit coupling or phonons, as the bare bands' conductivity masses, averaged over each edge's carriers at 300 K", "program": "The DFT code and BoltzTraP2 26.3.1", "known_error": "We have no test on bands as narrow as its holes', whose masses depend strongly on the functional, and whose real carriers often hop as small polarons, while in our tests the electrons' masses of 12 semiconductors were 8% off HSE06's."}, "notes": ["A carrier's mass is the harmonic mean over directions.", "The distance to the next band is the least at one k-point, among the states within 0.1 eV of the edge.", "Values are capped at 50 mₑ. A heavier mass is only rough, and the interpolation's noise can make it far too light.", "The remaining notes are on the crystal's structure and ground state.", "The gap of a halide in r²SCAN is typically 25 to 35% too narrow, by our tests."], "structure": {"cell": {"a": 3.708, "b": 11.28, "c": 10.328}, "sites": [["Na", "8f", 0, 0.1369, 0.0649], ["Al", "4c", 0, 0.8425, 0.25], ["F", "4c", 0, 0.3313, 0.25], ["F", "8f", 0, 0.048, 0.6276], ["F", "8f", 0, 0.2699, 0.6234]], "relaxed_in": "r²SCAN", "starting_structure": "a calculated one from the Alexandria database"}, "values": {"electron_mass_mₑ": 0.63, "electron_masses_by_direction_mₑ": {"along a": 0.62, "along b": 0.62, "along c": 0.63}, "electron_density_of_states_mass_mₑ": 0.62, "effective_density_of_conduction_states_at_300_K_per_cm3": 1.2e+19, "conduction_bottom_at": "Γ", "distance_to_the_next_conduction_band_eV": 1.15, "hole_mass_mₑ": 12, "hole_masses_by_direction_mₑ": {"along c": 7.1, "along b": 9.8, "along a": "over 50"}, "hole_density_of_states_mass_mₑ": 13, "effective_density_of_valence_states_at_300_K_per_cm3": 1.1e+21, "valence_top_at": "Γ", "distance_to_the_next_valence_band_eV": 0.0}, "ground_state": {"method": "r²SCAN", "program": "dft", "energy_above_hull_meV_per_atom": 39, "magnetic_order": "none"}, "notes_on_the_results": {"notes": ["Holes, whose edge lies at Γ: 7.06 mₑ along c, 9.79 along b and 63 along a, with a harmonic mean of 11.6. Their density-of-states mass, with all bands and valleys, is 12.8 mₑ. At the edge's own wavevector, the next band lies 0.14 eV lower. Among the states within 0.1 eV of the edge, that vertical distance falls to zero."]}, "run_times": {"this_property": ["r²SCAN single point with band energies, 5 runs (16 atoms, 48 k-points): from 6 s (bands at 66 k-points) to 40 s (bands at 320 k-points) on 16 vCPUs (Intel Xeon), summing to 79 s.", "r²SCAN single point with band energies (16 atoms, 48 k-points, bands at 1 k-point): 8 s on 4 vCPUs (Intel Xeon).", "BoltzTraP2, band interpolation and Boltzmann transport (16 atoms, 7 bands, 322 irreducible k-points): 5 s on 4 vCPUs (AMD EPYC).", "Together these used 22 vCPU-minutes."]}}